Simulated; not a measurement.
{"series": "Cr in the voids of amorphous equal alloys of Ta", "what_changes": "the other metal", "about": "These values are gathered from the members' own records, and the series may have further members that aren't given here. A pair of members is compared in the methods that have both. The methods disagree on it if two put it in opposite orders, each by more than any stated margin, and it's otherwise too close to tell if one is within that margin. Signs are counted likewise. A percentage is null where the mean size is within the margin. Agreement between methods doesn't show that they're right.", "quantities": [{"quantity": "the mean solution energy of an extra atom that was put into a void, against its element, in eV", "methods_and_checks": ["Plane-wave PAW DFT, on paths that a learned potential proposed, in cells of 100 to 120 atoms that learned potentials quenched. The other methods are single points on them, and PBEsol's and RPBE's are scaled to their own volumes. This missed its check. In 16 scored cases in glasses of metals alone, the main method's mean barrier was on average 48% from the measured activation energy of diffusion (Hahn et al., 1987; Dörner and Mehrer, 1991; Sharma et al., 1994; Faupel et al., 2003; Rigoni et al., 2024), and too low in all, where our mark was 20%. So these single hops' barriers and rates shouldn't be taken for those of long-range diffusion. Changes between guests in one glass were off by a mean of 0.18 eV, or 65% of their measured size, and 8 of the 8 over 0.3 eV had the right sign. Ag's mean barrier in CuZr was 32% over a doubtful measurement that we had set aside beforehand. No solution energy was checked. Sites differ, so in nitrides and carbides a case's mean solution energy has a standard error of about 0.24 eV (34% of its typical size), and its mean barrier one of 0.23 eV (18%). In other hosts those are 0.16 eV (26%) and 0.18 eV (16%)."], "members": [{"member": "amorphous Co₅₀Ta₅₀"}, {"member": "amorphous Ni₅₀Ta₅₀"}, {"member": "amorphous Cu₅₀Ta₅₀"}, {"member": "amorphous Ru₅₀Ta₅₀"}]}, {"quantity": "the mean barrier of the lowest single hop that was found from where it came to rest, in eV", "methods_and_checks": ["Plane-wave PAW DFT, on paths that a learned potential proposed, in cells of 100 to 120 atoms that learned potentials quenched. The other methods are single points on them, and PBEsol's and RPBE's are scaled to their own volumes. This missed its check. In 16 scored cases in glasses of metals alone, the main method's mean barrier was on average 48% from the measured activation energy of diffusion (Hahn et al., 1987; Dörner and Mehrer, 1991; Sharma et al., 1994; Faupel et al., 2003; Rigoni et al., 2024), and too low in all, where our mark was 20%. So these single hops' barriers and rates shouldn't be taken for those of long-range diffusion. Changes between guests in one glass were off by a mean of 0.18 eV, or 65% of their measured size, and 8 of the 8 over 0.3 eV had the right sign. Ag's mean barrier in CuZr was 32% over a doubtful measurement that we had set aside beforehand. No solution energy was checked. Sites differ, so in nitrides and carbides a case's mean solution energy has a standard error of about 0.24 eV (34% of its typical size), and its mean barrier one of 0.23 eV (18%). In other hosts those are 0.16 eV (26%) and 0.18 eV (16%)."], "members": [{"member": "amorphous Co₅₀Ta₅₀"}, {"member": "amorphous Ni₅₀Ta₅₀"}, {"member": "amorphous Cu₅₀Ta₅₀"}, {"member": "amorphous Ru₅₀Ta₅₀"}]}, {"quantity": "the mean energy at that hop's top, against the guest's element, in eV", "methods_and_checks": ["Plane-wave PAW DFT, on paths that a learned potential proposed, in cells of 100 to 120 atoms that learned potentials quenched. The other methods are single points on them, and PBEsol's and RPBE's are scaled to their own volumes. This missed its check. In 16 scored cases in glasses of metals alone, the main method's mean barrier was on average 48% from the measured activation energy of diffusion (Hahn et al., 1987; Dörner and Mehrer, 1991; Sharma et al., 1994; Faupel et al., 2003; Rigoni et al., 2024), and too low in all, where our mark was 20%. So these single hops' barriers and rates shouldn't be taken for those of long-range diffusion. Changes between guests in one glass were off by a mean of 0.18 eV, or 65% of their measured size, and 8 of the 8 over 0.3 eV had the right sign. Ag's mean barrier in CuZr was 32% over a doubtful measurement that we had set aside beforehand. No solution energy was checked. Sites differ, so in nitrides and carbides a case's mean solution energy has a standard error of about 0.24 eV (34% of its typical size), and its mean barrier one of 0.23 eV (18%). In other hosts those are 0.16 eV (26%) and 0.18 eV (16%)."], "members": [{"member": "amorphous Co₅₀Ta₅₀"}, {"member": "amorphous Ni₅₀Ta₅₀"}, {"member": "amorphous Cu₅₀Ta₅₀"}, {"member": "amorphous Ru₅₀Ta₅₀"}]}]}